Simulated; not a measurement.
{"formula": "Y3MnIn3Ge2", "space_group": "P-62m", "property": "altermagnetism and spin splitting", "method": {"name": "r²SCAN", "program": "dft", "known_error": "Its classing of a given order agreed with a second analysis for all 137 antiferromagnets in our tests, so it is as sure as the calculated order and structure."}, "notes": ["The remaining notes are on the crystal's structure and ground state.", "r²SCAN can give a metal moments that are too large, or that the real one lacks, and can choose the wrong order."], "structure": {"cell": {"a": 7.402, "c": 4.241}, "sites": [["Y", "3f", 0.4108, 0, 0], ["Mn", "1a", 0, 0, 0], ["In", "3g", 0.7542, 0, 0.5], ["Ge", "2d", "1/3", "2/3", 0.5]], "relaxed_in": "r²SCAN", "starting_structure": "a calculated one from the Alexandria database"}, "values": {"is_altermagnet": false, "largest_spin_moment_within_a_sphere_μB": 3.61}, "ground_state": {"method": "r²SCAN", "program": "dft", "energy_above_hull_meV_per_atom": 47, "magnetic_order": "antiferromagnetic"}, "notes_on_the_results": {"notes": ["In the calculated order, spins are opposed in all of the Mn–Mn pairs at 4.24 Å. The real crystal's pattern can be another.", "It isn't an altermagnet, since a translation takes one spin's atoms to the other's, which makes the two spins' bands the same at every k-point. None of the orders that were searched is one."]}}